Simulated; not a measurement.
{"material": "Pt₂Si on c-BN(001)", "family": "contacts to nitride semiconductors", "design": {"semiconductor": "c-BN", "face": "(001)", "contact": "Pt2Si"}, "name": "Pt₂Si on c-BN(001)", "semiconductor": "c-BN", "semiconductor_face": "(001)", "contact": "Pt2Si", "contact_structure": "ThH₂ type", "contact_space_group": "I4/mmm", "spin": "none, so any magnetic order is left out", "terminating_element": null, "segregated_element": null, "method": "Periodic cells of alternating semiconductor and contact, each with two interfaces and its own orientation of the contact, which takes the strain. The learned potential PET-MAD chose each cell's endings and arrangement. Our DFT code then relaxed all but the semiconductor's middle in r²SCAN (PAW, 480 eV). A barrier joins r²SCAN's Fermi level to the bulk's HSE06 band edges through the electrostatic potential in that middle, with spin–orbit coupling in the valence edge. It and the interface energy are means of the cell's two interfaces. The interface energy is against the bulk semiconductor and the strained contact, whose strain energy is the learned potential's, at the chemical potentials given, which are in the middle of any range that is left free, and against the pure element for any added atoms. That with no reservoir has each cell at the potentials that favour it least, of those that the two crystals allow. A relaxation has settled once its forces are under 0.12 eV/Å and the next step promises under 0.03 eV, or once they are under 0.35 eV/Å and two steps have gained under 0.03 eV.", "check_against_measurements": {"summary": "This method failed its comparison with measurements on such contacts. Against published electron barriers of 13 contacts on GaN and AlN, it was 1.16 eV off (root mean square), though studies of n-type and p-type layers differ by more than that among themselves. Within one study, the difference between two contacts was 1.00 eV off, which is worse than the 0.42 eV of predicting none. AlGaN₂, BN, most compounds and interface energies are unchecked. That comparison came before the search was made to favour stoichiometric faces, and a rerun of most of its cases was still worse than predicting none. The calculated gaps of GaN and AlN are 3.15 and 5.61 eV, against a measured 3.43 (Liu et al., MRS Proceedings) and 6.02 (Physical Review B 82, 075208, 2010). So these values are this method's, and aren't known to be a real contact's.", "properties": {}}, "notes": ["every interface is clean and at 0 K; the search lets the outer 3 to 4 Å of each crystal mix, which for a reactive metal can take up most or all of the contact, as that may be only 11 Å thick", "the search is short and can miss the lowest arrangement, and the barriers have no image lowering or band bending", "the k-mesh is shifted to leave out the zone's centre, so states at a band's very edge aren't sampled; a negative barrier means that the Fermi level lies in the band, and its size is rough", "VASP supplied the band edges' small steps from the k-mesh to the true extrema, and the spin–orbit shift", "in choosing the cells, any more or less N than a stoichiometric face has was priced at whichever end of the semiconductor's range of chemical potentials favours it least"], "caution": "Some of these results are doubtful; see the notes after them.", "electron_barrier_eV": 3.62, "hole_barrier_eV": 2.16, "hse06_band_gap_eV": 5.78, "interface_energy_J_per_m2": 4.25, "interface_energy_with_no_reservoir_J_per_m2": 4.72, "values_are": "means over the cells", "cells_without_a_result": 0, "barrier_standard_error_eV": 0.24, "barrier_standard_error_is": "from the difference between a cell's two interfaces", "chemical_potentials_against_the_elements_eV": {"B": -1.32, "N": -1.32, "Pt": -0.58, "Si": -1.16}, "cells": [{"contact_face": "(001)", "contact_strains_percent": [2.5, 2.5], "area_angstrom2": 32.6, "formula": "B46N45Pt20Si10", "electron_barrier_eV": 3.82, "hole_barrier_eV": 1.96, "interface_energy_J_per_m2": 4.19, "k_mesh": [6, 6, 1], "largest_force_eV_per_angstrom": 0.269, "relaxation_settled": true, "thickest_mixed_layer_angstrom": 0.0, "contact_atoms": 30, "contact_atoms_over_3.6_angstrom_from_the_semiconductors": 20, "structure_from_the_learned_potential": {"lattice_angstrom": [[2.555, 5.11, 0.0], [-5.11, 2.555, 0.0], [1.25, -2.802, 31.332]], "species": ["Si", "Si", "Pt", "Pt", "Pt", "Pt", "Si", "B", "B", "B", "N", "N", "N", "N", "N", "B", "B", "B", "B", "B", "N", "N", "N", "N", "N", "B", "B", "B", "B", "B", "N", "N", "N", "N", "N", "B", "B", "B", "B", "B", "N", "N", "N", "N", "N", "B", "B", "B", "B", "B", "N", "N", "N", "N", "N", "B", "B", "B", "B", "B", "N", "N", "N", "N", "N", "B", "B", "B", "B", "B", "N", "N", "N", "N", "N", "B", "B", "B", "B", "B", "N", "N", "N", "N", "N", "B", "B", "B", "B", "B", "N", "N", "N", "N", "N", "B", "B", "B", "Si", "Pt", "Pt", "Pt", "Pt", "Si", "Si", "Pt", "Pt", "Pt", "Pt", "Si", "Si", "Pt", "Pt", "Pt", "Pt", "Si", "Si", "Pt", "Pt", "Pt", "Pt"], "cartesian_positions_angstrom": [[-2.41, 1.352, -10.454], [-3.693, 5.191, -10.36], [-1.495, 5.14, -9.314], [-0.624, 2.532, -9.092], [1.515, 4.825, -9.084], [-3.52, 2.913, -8.943], [-0.142, 5.07, -7.501], [-2.521, 7.63, -7.2], [-0.108, 2.522, -7.129], [-2.661, 2.643, -7.09], [-2.562, 1.313, -6.357], [0.005, 1.288, -6.35], [-0.006, 3.758, -6.327], [-2.542, 6.492, -6.29], [-2.541, 3.767, -6.239], [1.328, 3.823, -5.435], [-1.33, 6.399, -5.416], [-3.791, 3.839, -5.405], [-1.288, 1.276, -5.397], [-1.316, 3.823, -5.388], [1.265, 5.115, -4.522], [-3.825, 5.11, -4.518], [-1.278, 5.112, -4.518], [-1.27, 2.543, -4.498], [-3.837, 2.556, -4.488], [-0.002, 5.112, -3.613], [-2.558, 2.551, -3.597], [-2.554, 5.112, -3.607], [-0.002, 0.002, -3.604], [0.007, 2.553, -3.605], [0.0, 6.387, -2.71], [-2.555, 3.832, -2.71], [-2.555, 6.387, -2.71], [0.0, 1.278, -2.71], [0.0, 3.832, -2.71], [1.278, 3.832, -1.807], [-1.278, 1.278, -1.807], [-1.278, 3.832, -1.807], [-1.278, 6.387, -1.807], [-3.832, 3.832, -1.807], [1.278, 5.11, -0.903], [-1.278, 2.555, -0.903], [-1.278, 5.11, -0.903], [-3.832, 2.555, -0.903], [-3.832, 5.11, -0.903], [-2.555, 5.11, 0.0], [0.0, 0.0, 0.0], [0.0, 2.555, 0.0], [0.0, 5.11, 0.0], [-2.555, 2.555, 0.0], [-2.555, 6.387, 0.903], [0.0, 1.278, 0.903], [0.0, 3.832, 0.903], [0.0, 6.387, 0.903], [-2.555, 3.832, 0.903], [-1.278, 3.832, 1.807], [-1.278, 6.387, 1.807], [-3.832, 3.832, 1.807], [1.278, 3.832, 1.807], [-1.278, 1.278, 1.807], [-1.278, 5.11, 2.71], [-3.832, 2.555, 2.71], [-3.832, 5.11, 2.71], [1.278, 5.11, 2.71], [-1.278, 2.555, 2.71], [0.001, 2.556, 3.606], [-0.0, 5.106, 3.604], [-2.553, 2.548, 3.608], [-2.554, 5.103, 3.606], [0.0, 0.0, 3.609], [-0.0, 1.281, 4.51], [-2.555, 3.823, 4.513], [-2.558, 1.268, 4.515], [-0.002, 3.835, 4.514], [-2.561, 6.38, 4.51], [-1.283, 6.372, 5.406], [-1.276, 3.825, 5.412], [-3.836, 3.831, 5.4], [1.278, 3.83, 5.41], [-1.276, 1.278, 5.41], [-3.829, 5.106, 6.29], [-3.85, 2.544, 6.295], [-1.278, 5.093, 6.315], [1.286, 5.122, 6.326], [-1.274, 2.546, 6.322], [0.001, 0.007, 7.202], [-2.568, 2.588, 7.188], [-2.544, 5.063, 7.209], [0.014, 2.602, 7.218], [-0.013, 5.048, 7.245], [-2.636, 3.81, 8.036], [0.099, 3.803, 8.098], [0.045, 1.281, 8.157], [-0.082, 6.391, 8.127], [-2.554, 6.38, 8.147], [-1.318, 6.488, 8.926], [-3.744, 3.939, 8.899], [1.237, 3.793, 9.003], [-1.318, 1.42, 9.294], [-3.472, 4.809, 10.746], [-3.855, 1.907, 10.89], [0.986, 4.88, 10.885], [-1.244, 2.776, 11.112], [-1.2, 4.98, 12.164], [0.072, 1.136, 12.255], [-3.091, 4.363, 13.641], [-1.794, 6.903, 13.695], [0.735, 5.602, 13.699], [-0.547, 3.085, 13.767], [-2.449, 2.424, 15.127], [1.397, 3.699, 15.126], [0.753, 5.622, 16.581], [-3.087, 4.328, 16.553], [-0.525, 3.068, 16.566], [-1.81, 6.884, 16.567], [0.11, 1.139, 18.005], [-1.164, 4.985, 18.009], [-1.818, 6.904, 19.439], [-0.554, 3.04, 19.366], [-3.069, 4.321, 19.438], [0.722, 5.606, 19.493]]}, "structure_relaxed_in_r2scan": {"lattice_angstrom": [[2.555, 5.11, 0.0], [-5.11, 2.555, 0.0], [1.179, -2.828, 31.341]], "species": ["Si", "Si", "Pt", "Pt", "Pt", "Pt", "Si", "B", "B", "B", "N", "N", "N", "N", "N", "B", "B", "B", "B", "B", "N", "N", "N", "N", "N", "B", "B", "B", "B", "B", "N", "N", "N", "N", "N", "B", "B", "B", "B", "B", "N", "N", "N", "N", "N", "B", "B", "B", "B", "B", "N", "N", "N", "N", "N", "B", "B", "B", "B", "B", "N", "N", "N", "N", "N", "B", "B", "B", "B", "B", "N", "N", "N", "N", "N", "B", "B", "B", "B", "B", "N", "N", "N", "N", "N", "B", "B", "B", "B", "B", "N", "N", "N", "N", "N", "B", "B", "B", "Si", "Pt", "Pt", "Pt", "Pt", "Si", "Si", "Pt", "Pt", "Pt", "Pt", "Si", "Si", "Pt", "Pt", "Pt", "Pt", "Si", "Si", "Pt", "Pt", "Pt", "Pt"], "cartesian_positions_angstrom": [[-2.344, 1.365, -10.514], [-3.629, 5.173, -10.435], [-1.451, 5.19, -9.321], [-0.554, 2.522, -9.124], [1.49, 4.8, -9.11], [-3.478, 2.95, -9.007], [-0.118, 5.073, -7.484], [-2.526, 7.623, -7.215], [-0.1, 2.522, -7.139], [-2.677, 2.656, -7.117], [-2.556, 1.327, -6.365], [-0.006, 1.276, -6.364], [-0.012, 3.762, -6.319], [-2.544, 6.48, -6.317], [-2.557, 3.768, -6.259], [1.33, 3.828, -5.444], [-1.334, 6.406, -5.436], [-3.802, 3.839, -5.419], [-1.288, 1.277, -5.403], [-1.334, 3.818, -5.397], [1.259, 5.116, -4.523], [-3.826, 5.114, -4.527], [-1.279, 5.117, -4.531], [-1.27, 2.54, -4.502], [-3.838, 2.557, -4.493], [-0.009, 5.112, -3.618], [-2.56, 2.551, -3.604], [-2.556, 5.111, -3.619], [-0.002, 0.002, -3.612], [0.006, 2.554, -3.612], [0.0, 6.387, -2.71], [-2.555, 3.832, -2.71], [-2.555, 6.387, -2.71], [0.0, 1.278, -2.71], [0.0, 3.832, -2.71], [1.278, 3.832, -1.807], [-1.278, 1.278, -1.807], [-1.278, 3.832, -1.807], [-1.278, 6.387, -1.807], [-3.832, 3.832, -1.807], [1.278, 5.11, -0.903], [-1.278, 2.555, -0.903], [-1.278, 5.11, -0.903], [-3.832, 2.555, -0.903], [-3.832, 5.11, -0.903], [-2.555, 5.11, 0.0], [0.0, 0.0, 0.0], [0.0, 2.555, 0.0], [0.0, 5.11, 0.0], [-2.555, 2.555, 0.0], [-2.555, 6.387, 0.903], [0.0, 1.278, 0.903], [0.0, 3.832, 0.903], [0.0, 6.387, 0.903], [-2.555, 3.832, 0.903], [-1.278, 3.832, 1.807], [-1.278, 6.387, 1.807], [-3.832, 3.832, 1.807], [1.278, 3.832, 1.807], [-1.278, 1.278, 1.807], [-1.278, 5.11, 2.71], [-3.832, 2.555, 2.71], [-3.832, 5.11, 2.71], [1.278, 5.11, 2.71], [-1.278, 2.555, 2.71], [-0.001, 2.56, 3.611], [0.0, 5.112, 3.618], [-2.555, 2.555, 3.612], [-2.555, 5.111, 3.611], [-0.0, -0.004, 3.612], [-0.0, 1.282, 4.506], [-2.556, 3.831, 4.511], [-2.555, 1.282, 4.521], [0.006, 3.836, 4.519], [-2.556, 6.384, 4.515], [-1.28, 6.384, 5.418], [-1.277, 3.835, 5.418], [-3.839, 3.842, 5.406], [1.283, 3.836, 5.417], [-1.273, 1.28, 5.419], [-3.828, 5.119, 6.296], [-3.855, 2.553, 6.303], [-1.269, 5.103, 6.331], [1.285, 5.127, 6.326], [-1.275, 2.555, 6.326], [-0.004, 0.011, 7.208], [-2.574, 2.602, 7.196], [-2.548, 5.086, 7.22], [0.018, 2.606, 7.234], [-0.0, 5.06, 7.247], [-2.618, 3.831, 8.054], [0.101, 3.82, 8.11], [0.042, 1.28, 8.172], [-0.072, 6.395, 8.125], [-2.553, 6.396, 8.167], [-1.312, 6.496, 8.939], [-3.733, 3.938, 8.915], [1.239, 3.804, 9.014], [-1.318, 1.389, 9.286], [-3.434, 4.772, 10.799], [-3.864, 1.848, 10.916], [0.977, 4.903, 10.915], [-1.185, 2.745, 11.108], [-1.202, 4.932, 12.229], [0.096, 1.086, 12.31], [-3.091, 4.329, 13.686], [-1.77, 6.862, 13.726], [0.751, 5.541, 13.715], [-0.554, 3.033, 13.776], [-2.437, 2.376, 15.147], [1.399, 3.661, 15.146], [0.752, 5.584, 16.576], [-3.086, 4.291, 16.555], [-0.522, 3.036, 16.564], [-1.805, 6.847, 16.565], [0.112, 1.11, 17.982], [-1.174, 4.944, 17.996], [-1.828, 6.886, 19.407], [-0.542, 2.994, 19.353], [-3.054, 4.292, 19.42], [0.709, 5.572, 19.444]]}}, {"contact_face": "(110)", "contact_strains_percent": [2.5, -4.2], "area_angstrom2": 32.6, "formula": "B41N40Pt20Si9", "electron_barrier_eV": 3.42, "hole_barrier_eV": 2.36, "interface_energy_J_per_m2": 4.31, "rough_electron_barriers_at_the_semiconductors_upper_and_lower_faces_from_the_field_in_its_middle_eV": [2.94, 3.91], "k_mesh": [6, 6, 1], "largest_force_eV_per_angstrom": 0.298, "relaxation_settled": true, "thickest_mixed_layer_angstrom": 0.0, "contact_atoms": 29, "contact_atoms_over_3.6_angstrom_from_the_semiconductors": 18, "structure_from_the_learned_potential": {"lattice_angstrom": [[2.555, 5.11, 0.0], [-5.11, 2.555, 0.0], [0.912, -3.625, 29.044]], "species": ["Pt", "Pt", "Pt", "Pt", "Si", "Si", "Pt", "Pt", "Pt", "Pt", "Si", "B", "B", "B", "N", "N", "N", "N", "N", "B", "B", "B", "B", "B", "N", "N", "N", "N", "N", "B", "B", "B", "B", "B", "N", "N", "N", "N", "N", "B", "B", "B", "B", "B", "N", "N", "N", "N", "N", "B", "B", "B", "B", "B", "N", "N", "N", "N", "N", "B", "B", "B", "B", "B", "N", "N", "N", "N", "N", "B", "B", "B", "B", "B", "N", "N", "N", "N", "N", "B", "B", "B", "B", "B", "N", "N", "N", "N", "N", "B", "B", "B", "Si", "Pt", "Pt", "Pt", "Pt", "Si", "Pt", "Pt", "Pt", "Pt", "Si", "Si", "Pt", "Pt", "Pt", "Pt", "Si", "Si"], "cartesian_positions_angstrom": [[-0.752, 4.367, -11.965], [-4.594, 3.059, -11.893], [-3.344, 5.644, -11.889], [-2.026, 1.802, -11.834], [-2.698, 3.752, -10.456], [1.145, 5.022, -10.362], [-1.055, 5.073, -9.314], [-4.484, 2.571, -9.092], [1.044, 2.833, -9.085], [-1.585, 2.19, -8.941], [-2.41, 5.143, -7.498], [-0.038, 2.592, -7.2], [-4.999, 2.592, -7.128], [-2.456, 2.471, -7.093], [-2.549, 3.793, -6.351], [-0.007, 1.271, -6.35], [-2.544, 6.462, -6.33], [-0.018, 3.73, -6.289], [-2.567, 1.35, -6.238], [1.229, 3.843, -5.441], [-1.225, 3.823, -5.414], [-1.312, 1.267, -5.405], [-3.824, 3.839, -5.4], [-1.235, 6.397, -5.385], [1.263, 5.106, -4.521], [-3.819, 5.108, -4.524], [-1.278, 5.107, -4.519], [-3.838, 2.572, -4.5], [-1.27, 2.552, -4.491], [-0.001, 5.108, -3.608], [-2.549, 2.562, -3.598], [-2.547, 5.106, -3.61], [-0.01, 0.004, -3.609], [0.004, 2.552, -3.603], [0.0, 6.387, -2.71], [-2.555, 3.832, -2.71], [-2.555, 6.387, -2.71], [0.0, 1.278, -2.71], [0.0, 3.832, -2.71], [1.278, 3.832, -1.807], [-1.278, 1.278, -1.807], [-1.278, 3.832, -1.807], [-1.278, 6.387, -1.807], [-3.832, 3.832, -1.807], [1.278, 5.11, -0.903], [-1.278, 2.555, -0.903], [-1.278, 5.11, -0.903], [-3.832, 2.555, -0.903], [-3.832, 5.11, -0.903], [-2.555, 5.11, 0.0], [0.0, 0.0, 0.0], [0.0, 2.555, 0.0], [0.0, 5.11, 0.0], [-2.555, 2.555, 0.0], [-2.555, 6.387, 0.903], [0.0, 1.278, 0.903], [0.0, 3.832, 0.903], [0.0, 6.387, 0.903], [-2.555, 3.832, 0.903], [-1.278, 3.832, 1.807], [-1.278, 6.387, 1.807], [-3.832, 3.832, 1.807], [1.278, 3.832, 1.807], [-1.278, 1.278, 1.807], [-1.278, 5.11, 2.71], [-3.832, 2.555, 2.71], [-3.832, 5.11, 2.71], [1.278, 5.11, 2.71], [-1.278, 2.555, 2.71], [-0.002, 2.554, 3.605], [-0.005, 5.106, 3.606], [-2.555, 2.555, 3.599], [-2.548, 5.106, 3.598], [0.003, 0.006, 3.601], [-2.553, 6.39, 4.498], [-2.544, 3.822, 4.507], [-2.563, 1.281, 4.506], [0.002, 1.287, 4.517], [-0.002, 3.82, 4.523], [-1.284, 6.399, 5.385], [1.282, 3.81, 5.395], [-1.29, 1.304, 5.401], [-3.81, 3.841, 5.405], [-1.278, 3.8, 5.429], [-3.7, 5.113, 6.275], [1.256, 5.108, 6.303], [-3.902, 2.558, 6.31], [-1.252, 5.102, 6.33], [-1.337, 2.543, 6.333], [0.006, 5.137, 7.122], [-0.039, 0.04, 7.138], [-2.525, 5.144, 7.19], [-2.58, 2.47, 7.641], [0.08, 2.313, 7.93], [-2.596, 6.951, 8.977], [-0.054, 5.669, 9.025], [-2.713, 4.261, 9.056], [-0.538, 2.58, 10.128], [-1.102, 4.555, 11.418], [-3.642, 5.808, 11.389], [-4.953, 3.207, 11.415], [-2.443, 1.987, 11.437], [-3.053, 3.931, 12.812], [0.794, 5.189, 12.808], [-2.414, 2.009, 14.297], [-3.699, 5.835, 14.301], [-1.14, 4.568, 14.282], [-4.97, 3.279, 14.27], [-1.778, 6.467, 15.714], [-0.497, 2.65, 15.708]]}, "structure_relaxed_in_r2scan": {"lattice_angstrom": [[2.555, 5.11, 0.0], [-5.11, 2.555, 0.0], [0.731, -3.158, 28.914]], "species": ["Pt", "Pt", "Pt", "Pt", "Si", "Si", "Pt", "Pt", "Pt", "Pt", "Si", "B", "B", "B", "N", "N", "N", "N", "N", "B", "B", "B", "B", "B", "N", "N", "N", "N", "N", "B", "B", "B", "B", "B", "N", "N", "N", "N", "N", "B", "B", "B", "B", "B", "N", "N", "N", "N", "N", "B", "B", "B", "B", "B", "N", "N", "N", "N", "N", "B", "B", "B", "B", "B", "N", "N", "N", "N", "N", "B", "B", "B", "B", "B", "N", "N", "N", "N", "N", "B", "B", "B", "B", "B", "N", "N", "N", "N", "N", "B", "B", "B", "Si", "Pt", "Pt", "Pt", "Pt", "Si", "Pt", "Pt", "Pt", "Pt", "Si", "Si", "Pt", "Pt", "Pt", "Pt", "Si", "Si"], "cartesian_positions_angstrom": [[-0.822, 4.354, -11.976], [-4.651, 3.017, -11.908], [-3.424, 5.609, -11.9], [-2.076, 1.783, -11.889], [-2.758, 3.712, -10.502], [1.087, 5.012, -10.425], [-1.101, 5.02, -9.317], [-4.555, 2.567, -9.105], [1.05, 2.838, -9.106], [-1.633, 2.137, -8.998], [-2.448, 5.153, -7.491], [-0.022, 2.595, -7.206], [-5.027, 2.589, -7.139], [-2.45, 2.455, -7.118], [-2.557, 3.79, -6.367], [-0.008, 1.276, -6.358], [-2.552, 6.459, -6.321], [-0.016, 3.738, -6.311], [-2.561, 1.343, -6.259], [1.223, 3.836, -5.446], [-1.228, 3.817, -5.433], [-1.32, 1.27, -5.417], [-3.831, 3.832, -5.407], [-1.23, 6.407, -5.402], [1.263, 5.104, -4.526], [-3.822, 5.101, -4.526], [-1.279, 5.113, -4.523], [-3.842, 2.572, -4.496], [-1.276, 2.55, -4.495], [-0.001, 5.108, -3.617], [-2.549, 2.559, -3.608], [-2.557, 5.108, -3.622], [-0.012, 0.0, -3.616], [-0.004, 2.554, -3.617], [0.0, 6.387, -2.71], [-2.555, 3.832, -2.71], [-2.555, 6.387, -2.71], [0.0, 1.278, -2.71], [0.0, 3.832, -2.71], [1.278, 3.832, -1.807], [-1.278, 1.278, -1.807], [-1.278, 3.832, -1.807], [-1.278, 6.387, -1.807], [-3.832, 3.832, -1.807], [1.278, 5.11, -0.903], [-1.278, 2.555, -0.903], [-1.278, 5.11, -0.903], [-3.832, 2.555, -0.903], [-3.832, 5.11, -0.903], [-2.555, 5.11, 0.0], [0.0, 0.0, 0.0], [0.0, 2.555, 0.0], [0.0, 5.11, 0.0], [-2.555, 2.555, 0.0], [-2.555, 6.387, 0.903], [0.0, 1.278, 0.903], [0.0, 3.832, 0.903], [0.0, 6.387, 0.903], [-2.555, 3.832, 0.903], [-1.278, 3.832, 1.807], [-1.278, 6.387, 1.807], [-3.832, 3.832, 1.807], [1.278, 3.832, 1.807], [-1.278, 1.278, 1.807], [-1.278, 5.11, 2.71], [-3.832, 2.555, 2.71], [-3.832, 5.11, 2.71], [1.278, 5.11, 2.71], [-1.278, 2.555, 2.71], [-0.005, 2.565, 3.612], [-0.001, 5.118, 3.617], [-2.553, 2.556, 3.607], [-2.551, 5.105, 3.6], [0.002, 0.01, 3.607], [-2.546, 6.39, 4.487], [-2.559, 3.822, 4.504], [-2.561, 1.286, 4.534], [-0.01, 1.296, 4.524], [0.001, 3.832, 4.523], [-1.284, 6.399, 5.406], [1.303, 3.822, 5.381], [-1.288, 1.311, 5.454], [-3.838, 3.848, 5.409], [-1.295, 3.81, 5.428], [-3.718, 5.128, 6.252], [1.265, 5.094, 6.315], [-3.913, 2.566, 6.317], [-1.254, 5.106, 6.34], [-1.378, 2.578, 6.356], [0.026, 4.934, 7.197], [-0.044, 0.004, 7.144], [-2.54, 5.06, 7.111], [-2.636, 2.544, 7.682], [0.052, 2.785, 7.944], [-2.248, 7.297, 9.046], [0.163, 5.734, 9.052], [-2.798, 4.527, 9.031], [-0.797, 3.095, 10.089], [-1.377, 5.044, 11.377], [-3.9, 6.294, 11.267], [-5.232, 3.698, 11.307], [-2.732, 2.444, 11.31], [-3.325, 4.386, 12.687], [0.542, 5.66, 12.712], [-2.663, 2.463, 14.164], [-3.948, 6.286, 14.155], [-1.389, 5.012, 14.182], [-5.215, 3.726, 14.144], [-2.015, 6.907, 15.565], [-0.749, 3.086, 15.565]]}}], "notes_on_the_results": {"notes": ["the search could add or remove atoms at the chemical potentials given, as if from a reservoir, and the interface energy includes what that gained; had the two crystals been their only source, with pure elements left over, the same cells would give 4.72 J/m², or less if those elements reacted in turn", "the learned potential has this contact's own cell up to 4% from r²SCAN's, so its choice of cells, and the strain energy that the interface energy rests on, are less sure"]}, "run_times": ["structure search with the learned potential PET-MAD, 2 runs (110 to 121 atoms): 820 to 878 s each on 16 vCPUs (AMD EPYC).", "r²SCAN relaxation in our DFT code, 2 runs (110 to 121 atoms): 72 to 179 s each on 16 vCPUs (AMD EPYC, Intel Xeon).", "r²SCAN single point in our DFT code (121 atoms): 435 s on 16 vCPUs (AMD EPYC).", "r²SCAN single point in our DFT code (110 atoms): 111 s on 16 vCPUs (Intel Xeon)."]}